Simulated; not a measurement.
{"formula": "Fe2Pt5", "space_group": "C2/c", "property": "electric field gradients and quadrupole couplings", "method": {"name": "r²SCAN", "program": "dft", "known_error": "These runs use the DFT code's usual PAW data, as the ground state did."}, "notes": ["The gradients are for atoms at rest. Vzz is the tensor's principal value of largest size. A site's number counts its element's sites in the structure's order.", "Spin–orbit coupling is left out, which can move the gradients at and beside Pt. In our tests it moved some heavy elements' by next to nothing, and Bi's in Bi₂Se₃ by over half.", "The gradients are those of the magnetic state, whose order, uneven filling of the orbitals or slight distortion can give a site a gradient or an asymmetry that the structure's symmetry forbids. Where it makes a site's atoms differ, the largest is given.", "The remaining notes are on the crystal's structure and ground state.", "r²SCAN puts the magnetic metals Cr, Fe and Co too low in energy beside many of their compounds, so one that has been made can seem unstable, most of all where that element is among its competing phases.", "r²SCAN can give a metal moments that are too large, or that the real one lacks, and can choose the wrong order."], "caution": "Some of these results are doubtful; see the notes after them.", "structure": {"cell": {"a": 12.353, "b": 4.706, "c": 7.076, "beta": 93.64}, "sites": [["Fe", "8f", 0.078, 0.1802, 0.105], ["Pt", "4e", 0, 0.7011, 0.25], ["Pt", "8f", 0.1298, 0.3196, 0.4565], ["Pt", "8f", 0.2143, 0.1708, 0.8199]], "relaxed_in": "r²SCAN", "starting_structure": "a calculated one from the Alexandria database"}, "values": {"sites": {"Fe": {"Vzz_1e21_V_per_m2": -1.2, "asymmetry": 0.84}, "Pt1": {"Vzz_1e21_V_per_m2": -6.14, "asymmetry": 0.81, "Vzz_axis": "at 64° to its shortest bond (to Fe)"}, "Pt2": {"Vzz_1e21_V_per_m2": 5.71, "asymmetry": 0.29, "Vzz_axis": "at 44° to its shortest bond (to Fe)"}, "Pt3": {"Vzz_1e21_V_per_m2": 1.89, "asymmetry": 0.33, "Vzz_axis": "at 77° to its shortest bond (to Fe)"}}}, "ground_state": {"method": "r²SCAN", "program": "dft", "energy_above_hull_meV_per_atom": 64, "magnetic_order": "ferromagnetic"}, "notes_on_the_results": {"notes": ["By Löwdin's projections in the DFT code, Pt1's d orbitals hold 9.04 electrons, and dxy + dx²−y² − (dxz + dyz)/2 − dz² is +0.05, with z along the axis of Vzz; Pt2's d orbitals hold 9.04 electrons, and dxy + dx²−y² − (dxz + dyz)/2 − dz² is −0.02, with z along the axis of Vzz; Pt3's d orbitals hold 9.03 electrons, and dxy + dx²−y² − (dxz + dyz)/2 − dz² is +0.02, with z along the axis of Vzz. These counts move charge from anions to cations, so they compare only between sites with like neighbours, and to about 0.03 electron. A positive imbalance makes Vzz more positive, but uneven p orbitals, which aren't counted, often outweigh it.", "The gradient at Pt1, Pt2 and Pt3 is what is left of large parts that cancel.", "At Fe, a coarser mesh of k-points may change the gradient by up to a quarter, or by 0.04 × 10²¹ V/m² where it is small.", "We haven't compared a gradient at Pt1, Pt2 and Pt3 with measurement, so the known error doesn't cover it.", "Where the asymmetry is near 1, Vzz's sign and axis say little."]}, "run_times": {"this_property": ["r²SCAN single point with electric field gradients (14 atoms, 960 k-points, spin-polarised): 3.4 min on 16 vCPUs (Intel Xeon).", "r²SCAN single point with electric field gradients on a coarser k-mesh as a check (14 atoms, 480 k-points, spin-polarised): 50 s on 16 vCPUs (Intel Xeon).", "r²SCAN single point (14 atoms, 480 k-points, spin-polarised): 1.8 min on 16 vCPUs (AMD EPYC).", "Together these used 97 vCPU-minutes."]}}